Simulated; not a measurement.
{"formula": "Li2Ti3O7", "space_group": "P2_1/m", "property": "Seebeck coefficient against doping and temperature", "of": {"carriers": "holes"}, "method": {"name": "Boltzmann equation at a constant relaxation time, on HSE06's bands with spin–orbit coupling, as our own script fitted them to its levels and r²SCAN's", "program": "The DFT code and BoltzTraP2 26.3.1", "known_error": "In our only tests with gaps over 1 eV in r²SCAN, on three oxides and TiCoSb, whose gaps reach 2.2 eV, it fell short of all 14 measured coefficients, typically by a third. Our checks add no k-points between the lines that a note describes, so a value can occasionally be off by several times what they show, above all where many bands cross near an edge, as in a supercell."}, "notes": ["Each mass is that of one parabolic band with as many holes and the same conductivity or Seebeck coefficient.", "The values without an axis are for grains of all orientations side by side. In so low a symmetry the axes are the conductivity's principal ones, which are found anew at each doping and temperature.", "While one sign of carrier conducts, the coefficient depends on how the relaxation time changes with energy, and not on its length. The second set of values has scattering in proportion to the density of states, which in doped crystals missed measurements by more, nearly always falling short, and sometimes had the wrong sign.", "Doping only moves the Fermi level in the static crystal's bands, which is crude at 10²¹ per cm³. Phonon drag and polarons are left out, and whether the crystal can be so doped or so heated isn't calculated.", "The remaining notes are on the crystal's structure and ground state.", "In a wide-gap oxide of Ti, V, Nb, Ta, Mo or W, the gap in r²SCAN is typically 0 to 15% below the measured edge of absorption, by our tests."], "caution": "Some of these results are doubtful; see the notes after them.", "values": {"net_doping_per_cm3": [1e+18, 1e+19, 1e+20, 1e+21], "seebeck_coefficient_microvolt_per_K": {"300 K": [767, 569, 372, 181], "600 K": [832, 633, 435, 238], "900 K": [870, 671, 473, 275]}, "seebeck_coefficient_with_scattering_by_density_of_states_microvolt_per_K": {"300 K": [701, 503, 307, 132], "600 K": [822, 623, 426, 238], "900 K": [879, 680, 483, 289]}, "seebeck_coefficient_by_axis_microvolt_per_K": {"best conducting": {"300 K": [779, 580, 383, 195], "600 K": [849, 651, 452, 256], "900 K": [884, 685, 487, 289]}, "second": {"300 K": [732, 534, 336, 142], "600 K": [819, 622, 429, 233], "900 K": [868, 670, 471, 274]}, "third": {"300 K": [792, 593, 395, 197], "600 K": [802, 602, 398, 194], "900 K": [826, 628, 429, 231]}}, "conductivity_over_relaxation_time_1e18_per_ohm_m_s": {"300 K": [0.0042, 0.042, 0.41, 3.6], "600 K": [0.0027, 0.026, 0.26, 2.5], "900 K": [0.0021, 0.021, 0.21, 2.1]}, "conductivity_over_relaxation_time_by_axis_1e18_per_ohm_m_s": {"best conducting": {"300 K": [0.0061, 0.061, 0.6, 5.4], "600 K": [0.0044, 0.044, 0.43, 4.2], "900 K": [0.0038, 0.038, 0.38, 3.7]}, "second": {"300 K": [0.0038, 0.038, 0.37, 3.0], "600 K": [0.0018, 0.018, 0.18, 1.7], "900 K": [0.0014, 0.014, 0.14, 1.4]}, "third": {"300 K": [0.0026, 0.026, 0.26, 2.5], "600 K": [0.0018, 0.018, 0.18, 1.6], "900 K": [0.0012, 0.012, 0.12, 1.1]}}, "fermi_level_below_the_valence_band_top_eV": {"300 K": [-0.17, -0.11, -0.05, 0.01], "600 K": [-0.4, -0.28, -0.17, -0.04], "900 K": [-0.65, -0.47, -0.29, -0.1]}, "conductivity_mass_in_electron_masses": {"300 K": [6.8, 6.8, 6.9, 7.8], "600 K": [11, 11, 11, 11], "900 K": [13, 13, 13, 14]}, "seebeck_mass_in_electron_masses": {"300 K": [8.3, 8.3, 8.3, 8.1], "600 K": [6.9, 6.9, 6.8, 6.6], "900 K": [6.1, 6.1, 6.1, 6.0]}, "highest_power_factor_over_relaxation_time_1e10_W_per_m_K2_s": {"300 K": 12, "600 K": 14, "900 K": 16}, "doping_at_that_power_factor_per_cm3": {"300 K": 1e+21, "600 K": 1e+21, "900 K": 1e+21}, "seebeck_coefficient_at_that_power_factor_microvolt_per_K": {"300 K": 181, "600 K": 238, "900 K": 275}, "gap_of_these_bands_eV": 4.81}, "structure": {"cell": {"a": 7.535, "b": 3.727, "c": 9.363, "beta": 97.35}, "sites": [["Li", "2e", 0.0741, 0.25, 0.0939], ["Li", "2e", 0.9004, 0.25, 0.6751], ["Ti", "2e", 0.2345, 0.25, 0.8416], ["Ti", "2e", 0.3348, 0.25, 0.5322], ["Ti", "2e", 0.4473, 0.25, 0.2211], ["O", "2e", 0.0093, 0.25, 0.8756], ["O", "2e", 0.1465, 0.25, 0.6291], ["O", "2e", 0.2432, 0.25, 0.3366], ["O", "2e", 0.3207, 0.25, 0.051], ["O", "2e", 0.4929, 0.25, 0.7425], ["O", "2e", 0.5944, 0.25, 0.4513], ["O", "2e", 0.6957, 0.25, 0.1641]], "relaxed_in": "r²SCAN", "starting_structure": "a calculated one from the Materials Project"}, "ground_state": {"method": "r²SCAN", "program": "dft", "energy_above_hull_meV_per_atom": 20, "magnetic_order": "none"}, "notes_on_the_results": {"notes": ["The holes are so heavy that they may hop rather than move in bands, which the calculation assumes.", "The bands are r²SCAN's, corrected by a fit to HSE06's own levels at 38 k-points. Near the edges the fit misses a point that is left out of it by about 2 meV, on average.", "The bands have a gap of 4.81 eV.", "Within 0.3 eV of their top, the valence bands have maxima at a point near k = (0.5, 0.42, −0.5) (2 valleys), at the zone-boundary point k = (0.5, 0.5, −0.5) (one valley, 0.03 eV lower), at Γ (one valley, 0.04 eV lower) and at a point near k = (0.25, 0.26, 0.46) (4 valleys, 0.20 eV lower). Here k is in the reciprocal axes of the conventional cell. Valleys with a barrier of under 15 meV between them count as one. Where two bands cross, the interpolation can make the crossing look like a valley.", "The sums count the calculated bands' states within 1.2 eV of the band edges, with BoltzTraP2's limit on the Fermi function's argument (fd._FD_XMAX) set to 60. For the second set, our script finds the mean squared velocity at each energy in bins of 0.005 meV, on up to eight randomly shifted k-meshes.", "BoltzTraP2 interpolated the bands from 843 k-points that symmetry leaves distinct, and misses further points near the edges by about 1 meV. The crystal's lattice planes lie up to 9.3 Å apart, so each k-point near a band edge was put on a line of 16 across the zone, at right angles to those planes. As a check, the sums were repeated with lines of half as many, and with a Fourier series that is smoother from one line to the next, each time with other random shifts. That changes the given tables of Seebeck coefficients and conductivities by 3% or less, with a coefficient's size taken as at least 86 μV/K and at most 500.", "The highest power factor is sought among the dopings of 10¹⁷ to 10²¹ per cm³ that give the coefficient the carriers' own sign, and leave the Fermi level within 0.5 eV of the gap. At 300, 600 and 900 K it is still rising at one of those limits.", "The remaining notes are on the crystal's structure and ground state.", "Learned potentials relaxed some other structures of this formula and put them higher, and DFT didn't calculate them, so one may still be lower."]}, "run_times": {"this_property": ["r²SCAN+SOC single point with band energies, 5 runs (24 atoms, 36 k-points): from 11 s (bands at 13 k-points) to 1.7 min (bands at 62 k-points) on 16 vCPUs, summing to 3.6 min.", "Gaussian-process model of a hybrid's correction to the bands, 3 runs: 1 to 2 s each on 4 vCPUs (AMD EPYC), summing to 5 s.", "HSE06+SOC single point with band energies, 3 runs (24 atoms, 18 k-points, light settings): from 1.8 min (bands at 9 k-points) to 2.5 min (bands at 12 k-points) on 32 vCPUs (Intel Xeon), summing to 6.2 min.", "r²SCAN+SOC single point with band energies, 9 runs (24 atoms, 36 k-points): from 39 s to 1.8 min (both of those: bands at 79 k-points) on 16 vCPUs (Intel Xeon), summing to 12 min.", "BoltzTraP2, band interpolation and Boltzmann transport, 3 runs (24 atoms, 24 bands): from 29 s (431 irreducible k-points) to 53 s (843 irreducible k-points) on 4 vCPUs (AMD EPYC), summing to 2.1 min.", "BoltzTraP2, band interpolation and search for valleys (24 atoms, 24 bands, 137 irreducible k-points): 3 s on 4 vCPUs (AMD EPYC).", "Together these used 7.6 vCPU-hours."]}}